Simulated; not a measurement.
{"formula": "LiTl2ScCl6", "space_group": "Fm-3m", "property": "electric field gradients and quadrupole couplings", "method": {"name": "r²SCAN+rVV10", "program": "dft", "known_error": "In our tests on 74 crystals, 83 quadrupole couplings of various elements lay typically 10% from the measured ones, and within 25% four times in five, though small ones can be far off."}, "notes": ["The gradients are for atoms at rest. Vzz is the tensor's principal value of largest size. A coupling is the size of eQVzz/h, for the isotope's tabulated quadrupole moment Q (Stone, IAEA, INDC(NDS)-0833, 2021).", "Spin–orbit coupling is left out, which can move the gradients at and beside Tl. In our tests it moved some heavy elements' by next to nothing, and Bi's in Bi₂Se₃ by over half.", "The remaining notes are on the crystal's structure and ground state.", "The gap of a halide in r²SCAN+rVV10 is typically 25 to 35% too narrow, by our tests."], "structure": {"cell": {"a": 9.924}, "sites": [["Li", "4a", 0, 0, 0], ["Tl", "8c", 0.25, 0.25, 0.25], ["Sc", "4b", 0.5, 0.5, 0.5], ["Cl", "24e", 0.2514, 0, 0]], "relaxed_in": "r²SCAN+rVV10", "starting_structure": "a calculated one from the Materials Project"}, "values": {"sites": {"Li": {"Vzz_1e21_V_per_m2": 0.0}, "Tl": {"Vzz_1e21_V_per_m2": 0.0}, "Sc": {"Vzz_1e21_V_per_m2": 0.0}, "Cl": {"Vzz_1e21_V_per_m2": 4.6, "asymmetry": 0.0, "Vzz_axis": "along ⟨100⟩ (along its bonds to Li and Sc)", "isotope": "35Cl", "quadrupole_coupling_size_MHz": 9.08, "highest_NQR_line_MHz": 4.54}}}, "ground_state": {"method": "r²SCAN+rVV10", "program": "dft", "energy_above_hull_meV_per_atom": 0, "magnetic_order": "none"}, "notes_on_the_results": {"notes": ["Among the atoms of Cl, Vzz lies along 3 different directions.", "By Löwdin's projections, Cl's p orbital along the axis of Vzz holds 1.80 electrons, and the two across it 1.86 each on average. These counts move charge from anions to cations, so they compare only between sites with like neighbours, and to about 0.03 electron. In our tests an imbalance of under 0.2 electron followed the gradient poorly."]}, "run_times": {"this_property": ["r²SCAN+rVV10 single point with electric field gradients (10 atoms, 6×6×6 k-mesh): 16 s on 4 vCPUs (Intel Xeon).", "r²SCAN+rVV10 single point (10 atoms, 6×6×6 k-mesh): 17 s on 4 vCPUs (Intel Xeon).", "Together these used 2.2 vCPU-minutes."]}}